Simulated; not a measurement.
{"formula": "CoSeCl", "space_group": "P2_1/m", "property": "effective masses", "method": {"name": "r²SCAN+rVV10 without spin–orbit coupling or phonons, as the bare bands' conductivity masses, averaged over each edge's carriers at 300 K", "program": "The DFT code and BoltzTraP2 26.3.1"}, "notes": ["The layers lie in the ab plane.", "A carrier's mass is the harmonic mean over directions.", "The distance to the next band is the least at one k-point, among the states within 0.1 eV of the edge.", "Coordinates of k are in the reciprocal axes of the conventional cell."], "caution": "Some of these results are doubtful; see the notes after them.", "values": {"electron_mass_mₑ": 0.81, "electron_masses_by_direction_mₑ": {"at 8° from a": 0.58, "along b": 0.77, "at 8° from the normal to the ab plane": 1.4}, "electron_mass_within_layers_mₑ": 0.67, "electron_density_of_states_mass_mₑ": 1.5, "effective_density_of_conduction_states_at_300_K_per_cm3": 4.8e+19, "conduction_bottom_at": "zone-boundary point k = (0.5, 0, 0)", "distance_to_the_next_conduction_band_eV": 0.0, "hole_mass_mₑ": 3.1, "hole_masses_by_direction_mₑ": {"at 18° from the normal to the bc plane": 2.2, "along b": 3.3, "at 18° from c": 4.8}, "hole_mass_within_layers_mₑ": 3.4, "hole_density_of_states_mass_mₑ": 4.7, "effective_density_of_valence_states_at_300_K_per_cm3": 2.6e+20, "valence_top_at": "zone-boundary point k = (0.5, 0, 0)", "distance_to_the_next_valence_band_eV": 0.26}, "structure": {"cell": {"a": 5.987, "b": 3.339, "c": 7.01, "beta": 125.75}, "sites": [["Co", "2e", 0.2503, 0.25, 0.0011], ["Se", "2e", 0.7751, 0.25, 0.7843], ["Cl", "2e", 0.7329, 0.25, 0.2281]], "relaxed_in": "r²SCAN+rVV10", "starting_structure": "a calculated one from the Alexandria database"}, "ground_state": {"method": "r²SCAN+rVV10", "program": "dft", "energy_above_hull_meV_per_atom": 71, "magnetic_order": "none"}, "notes_on_the_results": {"notes": ["HSE06 puts the valence top near k = (0.25, 0, −0.25), so the holes' masses may differ from these.", "The gap of these bands, 1.03 eV, is well under HSE06's with spin–orbit coupling, 2.06, but HSE06 can overstate the gaps of such compounds, so either may be the nearer.", "The remaining notes are on the crystal's structure and ground state.", "The crystal's relaxation moved far from the starting structure.", "At its size, the gap in r²SCAN+rVV10 is typically 20 to 40% too narrow, by our tests, and can be under half the real one."], "on_the_method": {"known_error": "We have no test on bands as narrow as its holes', whose masses depend strongly on the functional, and whose real carriers often hop as small polarons."}}, "run_times": {"this_property": ["r²SCAN+rVV10 single point with band energies (6 atoms, 80 k-points, bands at 126 k-points): 12 s on 4 vCPUs (Intel Xeon).", "r²SCAN+rVV10 single point with band energies, 4 runs (6 atoms, 80 k-points): from 7 s (bands at 320 k-points) to 20 s (bands at 265 k-points) on 16 vCPUs (Intel Xeon), summing to 45 s.", "BoltzTraP2, band interpolation and Boltzmann transport (6 atoms, 5 bands, 637 irreducible k-points): 10 s on 4 vCPUs (AMD EPYC).", "Together these used 13 vCPU-minutes."]}}